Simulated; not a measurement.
{"step": "SiClCH3* → SiCH3* + Cl*", "face": "Mo₅Si₃(110)", "about": "Part of a network of reactions for the thermal atomic layer deposition of Mo5Si3 on itself. The slab was cut from the crystal at rev-vdW-DF2's lattice (a = 9.661, c = 4.905 Å), and is 6.8 Å thick, with its lowest 39% of atoms held and Si outermost. In rev-vdW-DF2 it had the lowest surface energy of 18 endings of 3 low-index faces that aren't polar, each in its smallest cell, at chemical potentials midway between those of the film's equilibria with its two neighbouring solids. In rev-vdW-DF2's tests of this slab with Cl, CO and an adatom, a finer k-mesh than the energies' moved an energy of adsorption by up to 0.01 eV (0.7%), a wider cell (where the site was the same) by 0.010 eV (0.5%), and more held layers by 0.11 eV (5.8%), where the percentages are of those energies' mean size.", "method": "Plane-wave PAW DFT in our DFT code. rev-vdW-DF2 made the structures and vibrations, from starts that learned potentials proposed, and r²SCAN+rVV10, optB88-vdW and RPBE are single points on those structures. optB88-vdW is close kin to rev-vdW-DF2, so their agreement shows little, and RPBE has no dispersion, so it binds large fragments too weakly. A star marks what is adsorbed. Each fragment is alone in its cell on a clean face, where a film that grows is crowded and rough. Energies are electronic, with no zero-point energy unless they say so. The slab is Mo30Si24, with its lowest 21 atoms held, in a cell of 1.01 nm² by 25 Å, with a dipole correction. Its k-mesh is 2×2 shifted for structures and 3×3 for energies, which are extrapolated from a Gaussian smearing of 0.2 eV. Each energy had a search for lower electronic states. rev-vdW-DF2's also tested for a magnet, and the other methods have spin only where it found one. Wavenumbers are with the slab held still, so by the reduced mass the stretch of a bond to one of its atoms is too low, by up to about half where that atom is much the lighter. Reactants and products are each at their lowest found, and apart, from runs that aren't among those timed here. Atoms count as bonded within 1.22 times the sum of their covalent radii plus 0.1 Å, and hollows of different stacking aren't told apart.", "search": "The learned potential PET-MAD began 18 scans and 40 guesses with the bonds half made, and refined the lowest, which it also tried at 24 other places. Another learned potential climbed from 32 copies of the lowest tops. DFT tried 2 of the lowest paths, and a lower one may exist. Moves between sites and conformers are taken to be faster than the step. One calculator jumped between all these structures, which is the likely cause of any warning on its trajectory's energy.", "known_errors": ["Against 15 barriers of small molecules on Ru, Rh, Ir and NiAl, derived from measurements (three are those of functionals that match molecular beams, one of them RPBE), the mean absolute error was 0.41 eV (46% of the mean size) in rev-vdW-DF2, 0.50 (55%) in r²SCAN+rVV10, 0.35 (39%) in optB88-vdW and 0.16 (18%) in RPBE. On average rev-vdW-DF2 put the 7 from the gas 0.56 eV (77%) too low, the 5 splittings on the surface 0.29 eV (31%) too low and the 3 recombinations 0.28 eV (22%) too high. In rev-vdW-DF2, 29 differences between them of over 0.2 eV (0.87 on average) were 58% off, and 86% had the right sign. So rev-vdW-DF2 missed our pass mark (0.2 eV and 25%, with differences under 50% off and 85% right in sign). RPBE met it. Trends between faces are barely tested. No measured case had a halogen, a precursor or a large ligand, or was on Mo or a silicide.", "A random 162 steps were searched again on PET-MAD alone, about three times as hard and from another seed. In rev-vdW-DF2 its top was over 0.1 eV lower (about 14% of a typical barrier) in 24, and that much higher in 11. Only 10 of the lower ones were converged saddles that lead to the products, and those were at most 0.5 eV lower.", "As a test of the program alone, VASP made r²SCAN+rVV10 single points on the same structures for 1099 steps of smaller fragments without spin. Its barriers differed from our DFT code's by a mean 0.004 eV (0.6% of their mean size), and by at most 0.03."], "outcome": "The top is a saddle that was converged on DFT's forces, with a negative curvature along its mode. DFT relaxations from its two sides gave the structures before and after it. Those could stop at 0.05 eV/Å, so either may be a shelf and no true minimum.", "top_above_the_reactants_eV": {"rev-vdW-DF2": 0.72, "r²SCAN+rVV10": 0.8, "optB88-vdW": 0.76, "RPBE": 0.83, "range": "0.11 eV, 14% of their mean size (0.08 eV without RPBE)"}, "reaction_energy_eV": {"rev-vdW-DF2": -0.38, "r²SCAN+rVV10": -0.44, "optB88-vdW": -0.34, "RPBE": -0.27, "range": "0.17 eV, 48% of their mean size (0.10 eV without RPBE)", "signs": "agree"}, "rates": {"about": "By transition-state theory, at kT/h over the highest in free energy of the top and the two sides, with no tunnelling, diffusion or count of equivalent paths. Where two fragments meet, a constant is per site, and is to be multiplied by both coverages. The adsorbate's atoms vibrate harmonically on a rigid slab, with imaginary modes and those under 50 cm⁻¹ raised to that, which understates the entropy of what is loosely bound.", "°C": [200, 300, 400], "forward": {"rev-vdW-DF2_zero_point_change_to_the_top_eV": -0.02, "rev-vdW-DF2_prefactor_over_the_top_at_300_°C_per_s": "4.9e+12", "log10_rate_constant_per_s": {"rev-vdW-DF2": [5.2, 6.5, 7.5], "r²SCAN+rVV10": [4.4, 5.9, 6.9], "optB88-vdW": [4.8, 6.2, 7.2], "RPBE": [4.0, 5.6, 6.7], "range": [1.2, 0.9, 0.8], "range_without_RPBE": [0.8, 0.6, 0.6]}}, "backward": {"rev-vdW-DF2_zero_point_change_to_the_top_eV": -0.02, "rev-vdW-DF2_prefactor_over_the_top_at_300_°C_per_s": "6.6e+12", "log10_rate_constant_per_s": {"rev-vdW-DF2": [1.2, 3.2, 4.7], "r²SCAN+rVV10": [-0.3, 2.0, 3.7], "optB88-vdW": [1.3, 3.3, 4.8], "RPBE": [1.3, 3.3, 4.7], "range": [1.6, 1.3, 1.1], "range_without_RPBE": [1.6, 1.3, 1.1]}}}, "in_rev-vdW-DF2": {"apart": {"SiClCH3*": "Si to 2 Mo", "SiCH3*": "Si to 2 Mo and 1 Si", "Cl*": "Cl to 2 Mo"}, "along_the_path": {"before": {"eV_against_the_top_on_the_structures_mesh": -0.68, "parting_Si5–Cl6_Å": 2.12, "bonded": "Si to 2 Mo"}, "top": {"eV_against_the_top_on_the_structures_mesh": 0.0, "parting_Si5–Cl6_Å": 2.98, "bonded": "Si to 2 Mo; Cl to 1 Si"}, "after": {"eV_against_the_top_on_the_structures_mesh": -1.08, "parting_Si5–Cl6_Å": 5.65, "bonded": "Si to 2 Mo and 1 Si; Cl to 2 Mo"}}, "at_the_top": {"bonds_to_the_slab_Å": {"Si5–Mo(s)": [2.41, 2.41], "Cl6–Si(s)": [2.31]}, "own_bonds_Å": {"C1–H2": 1.1, "C1–H3": 1.1, "C1–H4": 1.1, "C1–Si5": 1.87}, "bader_charge_e": -0.51, "bader_charges_e": {"C1": -0.73, "H2": 0.04, "H3": 0.04, "H4": 0.04, "Si5": 0.8, "Cl6": -0.7}, "work_function_eV": {"clean": 4.92, "with_it": 4.52}, "d_band_centre_of_the_bonded_atoms_when_clean_eV": -0.32, "largest_move_of_a_slab_atom_Å": 0.15, "wavenumbers_cm-1": "108i 41 88 92 115 142 194 250 287 691 729 746 1207 1381 1391 2938 3016 3041", "structure_Å": "C1 0.00 0.00 2.92; H2 -0.94 -0.35 3.37; H3 0.29 0.96 3.37; H4 0.79 -0.74 3.12; Si5 -0.16 0.15 1.06; Cl6 -2.34 2.17 1.36; Mo(s) 0.84 1.16 -0.89; Mo(s) -1.09 -0.92 -0.89; Si(s) -1.91 1.77 -0.87"}}, "run_times": ["a search for a fragment's poses with the learned potential PET-MAD (60 atoms): 389 s on 16 vCPUs (AMD EPYC).", "a search for a step's saddles with the learned potential PET-MAD (60 atoms): 294 s on 16 vCPUs (Intel Xeon).", "rev-vdW-DF2 search for a saddle and its ends in our DFT code, with the learned potential PET-MAD choosing the steps (60 atoms): 415 s on 16 vCPUs (AMD EPYC).", "rev-vdW-DF2 relaxation of a slab in our DFT code (54 atoms): 20 s on 16 vCPUs (AMD EPYC).", "rev-vdW-DF2 single point on a slab in our DFT code, with a search for lower electronic states, 3 runs (54 to 60 atoms): 17 to 480 s each on 16 vCPUs (AMD EPYC, Intel Xeon).", "r²SCAN+rVV10 single point on a slab in our DFT code, with a search for lower electronic states, 2 runs (54 to 60 atoms): 51 to 180 s each on 16 vCPUs (AMD EPYC, Intel Xeon).", "optB88-vdW single point on a slab in our DFT code, with a search for lower electronic states, 2 runs (54 to 60 atoms): 37 to 41 s each on 16 vCPUs (AMD EPYC, Intel Xeon).", "RPBE single point on a slab in our DFT code, with a search for lower electronic states, 2 runs (54 to 60 atoms): 41 to 44 s each on 16 vCPUs (Intel Xeon).", "searches for saddles and their ends with a learned potential, and not DFT (60 atoms): 20 s on one shared H100.", "rev-vdW-DF2 force constants of an adsorbate by finite differences in our DFT code (60 atoms): 693 s on 16 vCPUs (Intel Xeon)."]}